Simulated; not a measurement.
{"formula": "KMnSn3O8", "space_group": "Cm", "property": "electric field gradients and quadrupole couplings", "method": {"name": "r²SCAN+U (U = 1.7 eV on Mn)", "program": "dft", "known_error": "In our tests on 74 crystals, none a known magnet or with a U, 83 quadrupole couplings lay typically 10% from the measured ones, but small ones can be far off, and in four salts with nearly degenerate d orbitals Fe's Mössbauer splittings were mostly 1.6 to 3 times too large."}, "notes": ["The gradients are for atoms at rest. Vzz is the tensor's principal value of largest size. A coupling is the size of eQVzz/h, for the isotope's tabulated quadrupole moment Q (Stone, IAEA, INDC(NDS)-0833, 2021). A site's number counts its element's sites in the structure's order.", "Spin–orbit coupling is left out, which can move the gradients at and beside Sn. In our tests it moved some heavy elements' by next to nothing, and Bi's in Bi₂Se₃ by over half.", "The gradients are those of the magnetic state, whose order, uneven filling of the orbitals or slight distortion can give a site a gradient or an asymmetry that the structure's symmetry forbids. Where it makes a site's atoms differ, the largest is given. An NQR line leaves out the hyperfine field of that order, which would split it.", "The remaining notes are on the crystal's structure and ground state.", "In our tests on oxides, the gap in r²SCAN with a U missed measured ones by 0.5 eV on average, and was about as often too wide as too narrow.", "r²SCAN+U can choose the wrong magnetic order, or give one to a crystal that really has none."], "caution": "Some of these results are doubtful; see the notes after them.", "structure": {"cell": {"a": 14.482, "b": 3.209, "c": 10.243, "beta": 134.04}, "sites": [["K", "2a", 0, 0, 0], ["Mn", "2a", 0.3189, 0, 0.1718], ["Sn", "2a", 0.1287, 0, 0.4683], ["Sn", "2a", 0.6564, 0, 0.8202], ["Sn", "2a", 0.8348, 0, 0.4954], ["O", "2a", 0.0288, 0, 0.6941], ["O", "2a", 0.2883, 0, 0.9541], ["O", "2a", 0.323, 0, 0.3609], ["O", "2a", 0.3288, 0, 0.6252], ["O", "2a", 0.6382, 0, 0.3401], ["O", "2a", 0.6585, 0, 0.6233], ["O", "2a", 0.6814, 0, 0.0389], ["O", "2a", 0.9406, 0, 0.2821]], "relaxed_in": "r²SCAN+U (U = 1.7 eV on Mn)", "starting_structure": "a calculated one from the Materials Project"}, "values": {"sites": {"K": {"Vzz_1e21_V_per_m2": 2.11, "asymmetry": 0.81, "isotope": "39K", "quadrupole_coupling_size_MHz": 3.07, "highest_NQR_line_MHz": 1.7}, "Mn": {"Vzz_1e21_V_per_m2": 7.55, "asymmetry": 0.03, "Vzz_axis": "along c (towards a neighbouring O)", "isotope": "55Mn", "quadrupole_coupling_size_MHz": 60.2, "highest_NQR_line_MHz": 18.1}, "Sn1": {"Vzz_1e21_V_per_m2": -11.6, "asymmetry": 0.72}, "Sn2": {"Vzz_1e21_V_per_m2": -10.9, "asymmetry": 0.93}, "Sn3": {"Vzz_1e21_V_per_m2": 7.47, "asymmetry": 0.1}, "O1": {"Vzz_1e21_V_per_m2": -9.57, "asymmetry": 0.22, "isotope": "17O", "quadrupole_coupling_size_MHz": 5.92, "highest_NQR_line_MHz": 1.76}, "O2": {"Vzz_1e21_V_per_m2": -4.12, "asymmetry": 0.02, "isotope": "17O", "quadrupole_coupling_size_MHz": 2.55, "highest_NQR_line_MHz": 0.765}, "O3": {"Vzz_1e21_V_per_m2": -9.57, "asymmetry": 0.13, "isotope": "17O", "quadrupole_coupling_size_MHz": 5.92, "highest_NQR_line_MHz": 1.77}, "O4": {"Vzz_1e21_V_per_m2": -4.4, "asymmetry": 0.12, "isotope": "17O", "quadrupole_coupling_size_MHz": 2.72, "highest_NQR_line_MHz": 0.815}, "O5": {"Vzz_1e21_V_per_m2": -4.25, "asymmetry": 0.05, "isotope": "17O", "quadrupole_coupling_size_MHz": 2.63, "highest_NQR_line_MHz": 0.788}, "O6": {"Vzz_1e21_V_per_m2": -9.78, "asymmetry": 0.15, "isotope": "17O", "quadrupole_coupling_size_MHz": 6.05, "highest_NQR_line_MHz": 1.81}, "O7": {"Vzz_1e21_V_per_m2": 4.32, "asymmetry": 0.31, "isotope": "17O", "quadrupole_coupling_size_MHz": 2.68, "highest_NQR_line_MHz": 0.788}, "O8": {"Vzz_1e21_V_per_m2": 8.19, "asymmetry": 0.93, "isotope": "17O", "quadrupole_coupling_size_MHz": 5.07, "highest_NQR_line_MHz": 1.36}}}, "ground_state": {"method": "r²SCAN+U", "program": "dft", "energy_above_hull_meV_per_atom": 27, "magnetic_order": "ferromagnetic", "kind_of_order_is_decided_in_this_method": false}, "notes_on_the_results": {"notes": ["By Löwdin's projections, Mn's d orbitals hold 4.99 electrons, and dxy + dx²−y² − (dxz + dyz)/2 − dz² is +0.45, with z along the axis of Vzz. These counts move charge from anions to cations, so they compare only between sites with like neighbours, and to about 0.03 electron. A positive imbalance makes Vzz more positive, but uneven p orbitals, which aren't counted, often outweigh it.", "Where the asymmetry is near 1, Vzz's sign and axis say little.", "The remaining notes are on the crystal's structure and ground state.", "Another structure of this formula, one from the Materials Project in space group P1, lies 14 meV per atom below the crystal.", "The magnetic order is undecided, since the lowest states are too close to rank with confidence.", "The gap depends on the order: in r²SCAN+U and on the same k-points, another state, with opposed spins and no net moment, has a gap that is 0.13 eV wider.", "The electrons with a U may settle in several states, and this is the lowest that a search found in this cell."]}, "run_times": {"this_property": ["r²SCAN+U single point with electric field gradients (13 atoms, 300 k-points, spin-polarised): 67 s on 16 vCPUs (Intel Xeon).", "r²SCAN+U single point (13 atoms, 300 k-points, spin-polarised): 57 s on 16 vCPUs (Intel Xeon).", "Together these used 33 vCPU-minutes."]}}